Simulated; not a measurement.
{"formula": "CrTiO4", "space_group": "P2_1/c", "property": "Bader charges", "method": {"name": "r²SCAN+U (U = 1 eV on Cr and 1.4 eV on Ti), with Bader's analysis of the density", "program": "our DFT code", "known_error": "In our tests on over 100 crystals, our DFT code's and VASP's mean charges of an element differed by 0.01 e in the median, and by about 0.3 e at most, in perchlorates, where our DFT code's match a calculation with all the electrons."}, "notes": ["Sites are numbered by element in the order of the structure's list, and are given only where an element's atoms differ by 0.05 e or more.", "A Bader charge is not an oxidation state: in a salt it's usually smaller, and in an alloy it also counts how the atoms share the space.", "Our own script averages the atoms' charges, and gives any maximum of the density on a bond between two like atoms of a non-metal or metalloid to those atoms.", "Electrons between the atoms, as in an electride, count as an atom's unless the density has a maximum there.", "The remaining notes are on the crystal's structure and ground state.", "r²SCAN+U can choose the wrong magnetic order, or give one to a crystal that really has none."], "caution": "The crystal's structure or ground state is in some doubt; see the notes after the results.", "values": {"mean_charges_e": {"Cr": 2.1, "Ti": 2.42, "O": -1.13}, "charges_of_unlike_sites_e": {"O1": -1.1, "O2": -1.16}, "mean_basin_volumes_Å3": {"Cr": 6.8, "Ti": 6.7, "O": 11.5}}, "structure": {"cell": {"a": 5.387, "b": 4.504, "c": 5.369, "beta": 113.5}, "sites": [["Cr", "2a", 0, 0, 0], ["Ti", "2d", 0.5, 0, 0.5], ["O", "4e", 0.1459, 0.2048, 0.3473], ["O", "4e", 0.3452, 0.6932, 0.649]], "relaxed_in": "r²SCAN+U (U = 1 eV on Cr and 1.4 eV on Ti)", "starting_structure": "a calculated one from the Alexandria database"}, "ground_state": {"method": "r²SCAN+U", "program": "our DFT code", "energy_above_hull_meV_per_atom": 50, "magnetic_order": "ferromagnetic"}, "notes_on_the_results": {"notes": ["The remaining notes are on the crystal's structure and ground state.", "The crystal comes out as a metal with its U, which suits insulators: a U favours moments, and an order of charges or orbitals that would open a gap can be missed."]}, "run_times": {"this_property": ["Our DFT code, r²SCAN+U single point with Bader charges (12 atoms, 768 k-points, spin-polarised): 44 s on 16 vCPUs (AMD EPYC)."]}}